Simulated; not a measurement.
{"formula": "CaTi(PO4)2", "space_group": "C2/m", "property": "band gap", "method": {"name": "HSE06, without phonons or spin–orbit coupling, but for the values that name the coupling", "program": "dft"}, "notes": ["Coordinates of k are in the reciprocal axes of the conventional cell."], "structure": {"cell": {"a": 7.987, "b": 5.233, "c": 6.999, "beta": 91.61}, "sites": [["Ca", "2a", 0, 0, 0], ["Ti", "2c", 0, 0, 0.5], ["P", "4i", 0.3604, 0, 0.7278], ["O", "4i", 0.2309, 0, 0.5612], ["O", "4i", 0.2866, 0, 0.9223], ["O", "8j", 0.0287, 0.2578, 0.2961]], "relaxed_in": "r²SCAN", "starting_structure": "a calculated one, made by putting other elements into a structure from the Materials Project or the Crystallography Open Database and relaxing it with the learned potential PET-OMat"}, "values": {"band_gap_eV": 4.08, "gap_type": "direct", "valence_top_at": "zone-boundary point k = (1, 0, 0)", "conduction_bottom_at": "zone-boundary point k = (1, 0, 0)", "least_direct_gap_eV": 4.08, "band_gap_with_spin_orbit_eV": 4.08}, "ground_state": {"method": "r²SCAN", "program": "dft", "energy_above_hull_meV_per_atom": 9, "band_gap_eV": 2.77, "magnetic_order": "none"}, "notes_on_the_results": {"notes": ["Spin–orbit coupling doesn't change the gap in r²SCAN on this structure, and so is taken not to change HSE06's."], "on_the_method": {"known_error": "In our tests on 35 oxides of early transition metals to which it gave over 4 eV, HSE06's gap was always wider than the measured one, mostly an edge of absorption, by 1.0 eV on average."}}, "run_times": {"this_property": ["HSE06 single point with band energies (12 atoms, 75 k-points, bands at 7 k-points): 19 s on 16 vCPUs (AMD EPYC).", "r²SCAN+SOC single point with band energies (12 atoms, 60 k-points, with a search for the band edges over many further k-points): 14 s on 16 vCPUs (AMD EPYC).", "Together these used 8.8 vCPU-minutes.", "Of these, the runs added for a study of the band edges with spin–orbit coupling (methods run: r²SCAN+SOC) used 3.7 vCPU-minutes.", "A calculation may also rest on runs that weren't added for it."]}}